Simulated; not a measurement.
{"formula": "MgMn4S8", "space_group": "F-43m", "property": "magnetic ground state among collinear orders", "method": {"name": "r²SCAN", "program": "dft", "known_error": "On metals of V to Ni other than oxides and halides in our tests, it told rightly whether a magnet has a net moment or is an antiferromagnet in 82 of 96, made strong magnets' net moments 14% too large on average, and gave moments to 13 of 22 that have no magnetic order. Its competing phases and elements may have used any of our builds. Put on one zero, their energies agreed within 0.13 meV per atom in nine of ten, but about one magnetic run in fifty ended in another state."}, "notes": ["The moments are spins alone, and a site's is that within a sphere whose radius is about 0.4 of its atom's shortest bond.", "A label such as S1 counts that element's sites, in the structure's order.", "The polarisation is averaged over about 0.1 eV.", "Without a U, r²SCAN can turn an insulating sulfide or selenide with moments into a metal, as r²SCAN did GaV₄S₈ in our tests, though most such metals had no gap in HSE06 either.", "r²SCAN can give a metal moments that are too large, or that the real one lacks, and can choose the wrong order."], "caution": "Some of these results are doubtful; see the notes after them.", "structure": {"cell": {"a": 10.025}, "sites": [["Mg", "4a", 0, 0, 0], ["Mn", "16e", 0.3807, 0.3807, 0.3807], ["S", "16e", 0.1378, 0.1378, 0.1378], ["S", "16e", 0.617, 0.617, 0.617]], "relaxed_in": "r²SCAN", "starting_structure": "a calculated one from the Materials Project"}, "values": {"magnetic_order": "ferromagnetic", "kind_of_order_is_decided_in_this_method": true, "net_moment_μB_per_formula_unit": 14.0, "magnetisation_T": 0.65, "site_moments_μB": {"Mn": 3.48, "S1": -0.06, "S2": -0.16}, "spin_polarisation_at_fermi_level_percent": 100, "whole_band_gap_of_the_insulating_spin_eV": 1.26, "list_of_orders": [{"order": "parallel spins", "energy_meV_per_magnetic_atom": 0}, {"order": "spins opposed in 2/3 of the Mn–Mn pairs at 3.38 Å, 2/3 at 3.71 Å and 2/3 at 6.14 Å", "energy_meV_per_magnetic_atom": 32}, {"order": "spins opposed in half of the Mn–Mn pairs at 3.38 Å, none at 3.71 Å and half at 6.14 Å", "energy_meV_per_magnetic_atom": 44}, {"order": "spins opposed in 2/3 of the Mn–Mn pairs at 3.38 Å, none at 3.71 Å and 2/3 at 6.14 Å", "energy_meV_per_magnetic_atom": 60}]}, "ground_state": {"method": "r²SCAN", "program": "dft", "energy_above_hull_meV_per_atom": 56}, "notes_on_the_results": {"notes": ["By their coarse meshes of k-points, the list's energies can be several meV off.", "Another structure of this formula, one from the Materials Project in space group R-3m, lies 24 meV per atom below the crystal.", "This is the lowest state found from six collinear starts. The list's distances and energies, per Mn, are from rougher runs with fewer k-points, on the structure relaxed from parallel spins. With the two compared states relaxed and with the full k-points, the best other state lies 22 meV per Mn higher. The list leaves out further states, from +86 up.", "The best other state, which lay at +32 meV per Mn in the rougher runs, has relaxed into a structure that differs from the ground state's by a strain of up to 2.5%. A start with parallel spins that is relaxed from there reaches no clearly lower form.", "The Mn ions lie on a symmetry axis and, by a rough count from the net moment, may have their d level partly filled, and no run started from a Jahn–Teller distortion that alternates from ion to ion. So r²SCAN could have missed a gap that needs such a distortion, or an order of the orbitals or charges.", "It is a half-metal, with its gap in the minority spin."]}}